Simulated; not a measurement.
{"formula": "CaW(PO4)2", "space_group": "C2/m", "property": "electric field gradients and quadrupole couplings", "method": {"name": "r²SCAN+U (U = 3 eV on W)", "program": "dft", "known_error": "In our tests on 74 crystals, none a known magnet or with a U, 83 quadrupole couplings lay typically 10% from the measured ones, but small ones can be far off, and in four salts with nearly degenerate d orbitals Fe's Mössbauer splittings were mostly 1.6 to 3 times too large."}, "notes": ["The gradients are for atoms at rest. Vzz is the tensor's principal value of largest size. A coupling is the size of eQVzz/h, for the isotope's tabulated quadrupole moment Q (Stone, IAEA, INDC(NDS)-0833, 2021). A site's number counts its element's sites in the structure's order.", "Spin–orbit coupling is left out, which can move the gradients at and beside W. In our tests it moved some heavy elements' by next to nothing, and Bi's in Bi₂Se₃ by over half.", "We haven't compared a gradient at W with measurement, so the known error doesn't cover it.", "The gradients are those of the magnetic state, whose order, uneven filling of the orbitals or slight distortion can give a site a gradient or an asymmetry that the structure's symmetry forbids. Where it makes a site's atoms differ, the largest is given. An NQR line leaves out the hyperfine field of that order, which would split it.", "The remaining notes are on the crystal's structure and ground state.", "The gap in r²SCAN+U may be too narrow, but a U on Mo or W can also open a gap in a crystal that is really a metal.", "The magnetic orders were compared without spin–orbit coupling, which is strong on W, and can change which is lowest.", "r²SCAN+U can choose the wrong magnetic order, or give one to a crystal that really has none."], "caution": "The crystal's structure or ground state is in some doubt; see the notes after the results.", "values": {"sites": {"Ca": {"Vzz_1e21_V_per_m2": -4.08, "asymmetry": 0.74, "isotope": "43Ca", "quadrupole_coupling_size_MHz": 4.02, "highest_NQR_line_MHz": 0.812}, "W": {"Vzz_1e21_V_per_m2": 34.0, "asymmetry": 0.4}, "P": {"Vzz_1e21_V_per_m2": -3.33, "asymmetry": 0.28}, "O1": {"Vzz_1e21_V_per_m2": 9.58, "asymmetry": 0.04, "Vzz_axis": "towards a neighbouring P", "isotope": "17O", "quadrupole_coupling_size_MHz": 5.93, "highest_NQR_line_MHz": 1.78}, "O2": {"Vzz_1e21_V_per_m2": 7.81, "asymmetry": 0.33, "Vzz_axis": "towards a neighbouring P", "isotope": "17O", "quadrupole_coupling_size_MHz": 4.84, "highest_NQR_line_MHz": 1.42}, "O3": {"Vzz_1e21_V_per_m2": 9.87, "asymmetry": 0.4, "Vzz_axis": "at 13° to its shortest bond (to P)", "isotope": "17O", "quadrupole_coupling_size_MHz": 6.11, "highest_NQR_line_MHz": 1.78}}}, "structure": {"cell": {"a": 7.986, "b": 5.323, "c": 7.121, "beta": 91.7}, "sites": [["Ca", "2a", 0, 0, 0], ["W", "2c", 0, 0, 0.5], ["P", "4i", 0.3624, 0, 0.731], ["O", "4i", 0.2431, 0, 0.5558], ["O", "4i", 0.2803, 0, 0.917], ["O", "8j", 0.0273, 0.2601, 0.2859]], "relaxed_in": "r²SCAN+U (U = 3 eV on W)", "starting_structure": "a guess, made by putting other elements into a known structure and scaling its cell"}, "ground_state": {"method": "r²SCAN+U", "program": "dft", "energy_above_hull_meV_per_atom": 5, "magnetic_order": "antiferromagnetic"}, "notes_on_the_results": {"notes": ["By Löwdin's projections, O1's p orbital along the axis of Vzz holds 1.54 electrons, and the two across it 1.77 each on average; O2's p orbital along the axis of Vzz holds 1.57 electrons, and the two across it 1.76 each on average; O3's p orbital along the axis of Vzz holds 1.54 electrons, and the two across it 1.78 each on average. These counts move charge from anions to cations, so they compare only between sites with like neighbours, and to about 0.03 electron. In our tests such counts followed large changes of a gradient, but not always those of about 10%.", "The remaining notes are on the crystal's structure and ground state.", "The lowest calculated mixture of competing phases rests on the fitted energy of W, with which that metal's compounds are usually off by 0.1 eV for each of its atoms, and seldom by over 0.3. Alloys and other metal-rich compounds of W are left out in r²SCAN+U, and one of them might lower the mixture.", "The electrons with a U may settle in several states, and this is the lowest that a search found in this cell."]}, "run_times": {"this_property": ["r²SCAN+U single point with electric field gradients (24 atoms, 144 k-points, spin-polarised): 32 s on 16 vCPUs (AMD EPYC).", "r²SCAN+U single point (24 atoms, 144 k-points, spin-polarised): 47 s on 16 vCPUs (AMD EPYC).", "Together these used 21 vCPU-minutes."]}}